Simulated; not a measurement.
{"formula": "Ag2O", "space_group": "Pn-3m", "property": "lattice thermal conductivity", "of": {"temperature_K": 300}, "method": {"name": "the phonons' Boltzmann equation with three-phonon, four-phonon and isotope scattering, and wave-like tunnelling between branches, on forces from r²SCAN", "program": "The DFT code, phono3py 4.13 and FourPhonon 1.3, with our own scripts for the force constants", "known_error": "In our tests near 300 K, some in PBEsol, crystals that were too anharmonic for this method or had imaginary modes came out at 0.3 to 4 times the measured value."}, "notes": ["Wavevectors q are in the reciprocal axes of the conventional cell.", "The remaining notes are on the crystal's structure and ground state.", "r²SCAN puts Cu's and Ag's filled d levels too high, so such a compound's gap is typically 0.8 to 1.5 eV too narrow, and can close."], "caution": "Some of these results are doubtful; see the notes after them.", "structure": {"origin_choice": 2, "cell": {"a": 4.757}, "sites": [["Ag", "4b", 0, 0, 0], ["O", "2a", 0.25, 0.25, 0.25]], "relaxed_in": "r²SCAN", "starting_structure": "a measured one from the Crystallography Open Database"}, "values": {"conductivity_W_per_m_K": null}, "ground_state": {"method": "r²SCAN", "program": "dft", "energy_above_hull_meV_per_atom": 0, "magnetic_order": "none"}, "notes_on_the_results": {"notes": ["The conductivity isn't settled, since at 300 K the calculated widths of its phonons are on average 27.3% of their frequencies, counting none as over 100%, and we trust this perturbation theory only up to 8%. Without four-phonon scattering, whose calculated rates are unsure once they are so high, the mean width would be 10.7%. The fitted force constants give no imaginary phonon.", "The solution itself came to 1.35 W/(m K), as a mean over directions. That and the figures below may be far off, and count as no values. In our tests, crystals that were too anharmonic mostly came out at 0.4 to 0.9 times their measured conductivities, but CuI at 4 times. The force constants were fitted to the forces in 78 randomly displaced supercells, without the long-range forces of Born charges, for which the crystal's gap in r²SCAN is too narrow.", "The heat capacity is 2.00 MJ/(m³ K). In displacements as large as classical thermal motion's, the cubic forces are 26% of the harmonic ones. The strongest bonds set that figure, which says little of a loosely held atom. Over all the modes, most of which carry little heat, the phonons' widths are on average 27.3% of their frequencies, and would be 10.7% without four-phonon scattering. Four-phonon collisions make 39% of the scattering of those that carry the heat.", "Half of the heat is carried by phonons below 163 cm⁻¹, and nine tenths below 228, in a spectrum that reaches 552 and whose widest gap runs from 255 to 439. Half is carried by free paths of over 3.3 nm, in modes that hold 5.3% of the heat capacity. Half is carried by phonons that are faster than 2.6 km/s, and half by those that live longer than 1.2 ps. These medians follow whichever modes still carry the heat, so more scattering can raise them.", "By frequency, 22% of the heat is carried below 125 cm⁻¹, and from there, in steps of 25 cm⁻¹, the shares are 19, 9, 16, 20 and 10%, with 3% above 250. By branch, counted from the lowest at each wavevector, the first 6 carry 1, 1, 2, 0, 0 and 1%, and the other 12 together 94%.", "These are the 8 modes with the largest shares of the heat on this mesh of 2,197 wavevectors, each with its number of equivalent wavevectors, its frequency, speed and lifetime, and their joint share: branch 12 at q = (6/13, 5/13, 4/13), ×48, 235 cm⁻¹, 2.4 km/s, 2.5 ps, 1.5%; branch 12 at q = (6/13, 5/13, 3/13), ×48, 222 cm⁻¹, 2.7 km/s, 1.9 ps, 1.5%; branch 12 at q = (6/13, 5/13, 2/13), ×48, 207 cm⁻¹, 2.9 km/s, 1.4 ps, 1.3%; branch 11 at q = (6/13, 5/13, 2/13), ×48, 137 cm⁻¹, 3.3 km/s, 1.0 ps, 1.3%; branch 12 at q = (4/13, 2/13, 1/13), ×48, 212 cm⁻¹, 2.5 km/s, 1.8 ps, 1.3%; branch 12 at q = (3/13, 2/13, 1/13), ×48, 224 cm⁻¹, 2.2 km/s, 2.3 ps, 1.2%; branch 11 at q = (6/13, 5/13, 3/13), ×48, 120 cm⁻¹, 3.0 km/s, 1.1 ps, 1.2%; branch 11 at q = (6/13, 5/13, 1/13), ×48, 155 cm⁻¹, 3.3 km/s, 1.0 ps, 1.2%. The modes nearest Γ also stand for the longer waves that the mesh misses, so their shares, and those of the lowest frequencies, depend on the mesh. The four-phonon rates are sampled at random, so the lifetime and share of a mode that is scattered mostly that way can be far off.", "It would be 53% higher without four-phonon scattering, the same with one isotope of each element, and 2% lower by relaxation times, which treat every collision as resisting the flow. Tunnelling between modes gives 40% of it, or 0.54 W/(m K), which is left out of the shares of the heat above. In grains of 100 nm, whose walls scatter every phonon, it is 1.33 W/(m K), or 99% as much. Of the heat in those grains, tunnelling aside, half is carried below 162 cm⁻¹ and nine tenths below 228, and the lowest three branches carry 5%. Tunnelling isn't calculated again for the mean values without four-phonon scattering, with one isotope of each element and in grains, but is held at 0.54 W/(m K).", "By the fitted force constants, the lowest optical mode at Γ is 46 cm⁻¹, with 100% of its kinetic energy on Ag; and the lowest mode of the waves that double the cell, at X, is 12 cm⁻¹, moving the atoms mostly across the wavevector, with 90% of its kinetic energy on Ag and 10% on O. Under 40 cm⁻¹ the fit can be off by tens of cm⁻¹, and can hide a weak instability.", "At 300 K its phonons are strongly damped. Heat then also shifts their frequencies, which is left out, and can change the value by a third or more.", "Its harmonic spectrum, by frozen waves, leaves it unsettled whether any mode is imaginary. The lowest came out at 6i cm⁻¹ at q = (2/5, 0, 0)."]}, "run_times": {"this_property": ["Drawing of randomly displaced supercells: 1 s on 4 vCPUs (AMD EPYC).", "r²SCAN single point, 80 runs: from 10 s (18 atoms, 72 k-points) to 60 s (30 atoms, 128 k-points) on 16 vCPUs (AMD EPYC), summing to 30 min.", "r²SCAN single point, 2 runs (18 atoms, 48 k-points): 29 to 35 s each on 4 vCPUs (AMD EPYC).", "phono3py and FourPhonon, phonon Boltzmann transport with three-phonon scattering and randomly sampled four-phonon processes, after a fit of force constants to given forces (6 atoms, 2,197 three-phonon q-points): 74 s on 16 vCPUs (AMD EPYC).", "Together these used 8.4 vCPU-hours."]}}